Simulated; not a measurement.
{"formula": "C4H4FN3O", "space_group": "P2_1/c", "property": "relaxed structure and formation energy", "method": {"name": "r²SCAN+rVV10", "program": "dft", "known_error": "On molecular and organic crystals with hydrogen in our tests, none with a Hubbard U, it put 14 formation energies 0.1 eV per atom below their measured enthalpies, and made volumes 5% too small, on average. Its competing phases and elements may have used any of our builds. Put on one zero, their energies agreed within 0.13 meV per atom in nine of ten, but about one magnetic run in fifty ended in another state."}, "notes": ["The hull is built from a list of measured and predicted phases of these elements, in the same method. Most of those were relaxed by a learned potential and then loosely by DFT, which in a few left the potential's cell as it was.", "The formation energy leaves out zero-point energy, which matters with so much hydrogen, and in our tests those of compounds rich in N–H bonds lay 0.06 to 0.19 eV per atom below their measured enthalpies.", "The cohesive energy is relative to free atoms, and not to free molecules.", "An organic compound can lie far above the hull and still keep, since its bonds change only over high barriers.", "The groups are judged by their atoms' distances, and leave out bonds to metals.", "A label such as C1 counts that element's sites, in the structure's order.", "The formation energy is relative to graphite, H₂ molecules, O₂ molecules, N₂ molecules and F₂ molecules.", "Our list of phases has no other structure of this formula, so none was compared.", "In a crystal of molecules, the gap in r²SCAN+rVV10 was typically 35 to 45% narrower than by G₀W₀ in our tests."], "structure": {"cell": {"a": 3.968, "b": 9.448, "c": 12.929, "beta": 103.92}, "sites": [["C", "4e", 0.0228, 0.008, 0.1377], ["C", "4e", 0.0545, 0.2393, 0.6294], ["C", "4e", 0.1077, 0.6307, 0.4087], ["C", "4e", 0.4471, 0.1399, 0.2643], ["H", "4e", 0.0788, 0.0957, 0.888], ["H", "4e", 0.0616, 0.0261, 0.6071], ["H", "4e", 0.2261, 0.6243, 0.9935], ["H", "4e", 0.4255, 0.5804, 0.7512], ["O", "4e", 0.3024, 0.6377, 0.1559], ["N", "4e", 0.061, 0.6191, 0.9203], ["N", "4e", 0.299, 0.0137, 0.2225], ["N", "4e", 0.3213, 0.2377, 0.7152], ["F", "4e", 0.3871, 0.6356, 0.492]], "relaxed_in": "r²SCAN+rVV10", "before_relaxation": {"source": "a measured one from the Crystallography Open Database", "space_group": "P2_1/c", "cell": {"a": 4.063, "b": 9.521, "c": 13.168, "beta": 104.96}, "sites": [["C", "4e", 0.0202, 0.0081, 0.1382], ["C", "4e", 0.0615, 0.2413, 0.6297], ["C", "4e", 0.1041, 0.6298, 0.4077], ["C", "4e", 0.4465, 0.1372, 0.2638], ["H", "4e", 0.0599, 0.0837, 0.8839], ["H", "4e", 0.0607, 0.0434, 0.6047], ["H", "4e", 0.1943, 0.627, 0.9783], ["H", "4e", 0.395, 0.5685, 0.746], ["O", "4e", 0.3068, 0.6348, 0.1572], ["N", "4e", 0.0503, 0.6222, 0.9201], ["N", "4e", 0.2962, 0.0127, 0.2225], ["N", "4e", 0.3257, 0.2398, 0.7145], ["F", "4e", 0.3807, 0.6359, 0.4906]]}}, "values": {"formation_energy_eV_per_atom": -0.427, "energy_above_hull_meV_per_atom": 187, "cohesive_energy_eV_per_atom": 4.91, "band_gap_eV": 3.15, "gap_is_direct": false, "least_direct_gap_eV": 3.6, "density_g_per_cm3": 1.82, "volume_Å3_per_atom": 9.05, "magnetic_order": "none", "covalent_groups_of_non_metals_per_formula_unit": {"C4H4FN3O": 1}, "dimensions_of_bonding": 0, "is_polar": false, "nearest_neighbours_Å": {"H–N": 1.01, "C–H": 1.08, "C–O": 1.25, "C–N": 1.33, "C–F": 1.35}, "neighbours": {"C1": "1 H at 1.08 Å, 1 C at 1.35 Å and 1 N at 1.35 Å (C–C–N 118°)", "C2": "2 N at 1.33 and 1.34 Å and 1 C at 1.42 Å", "C3": "1 F at 1.35 Å and 2 C at 1.35 and 1.42 Å", "C4": "1 O at 1.25 Å and 2 N at 1.36 and 1.38 Å", "H1": "1 C at 1.08 Å", "H2": "1 N at 1.02 Å, facing 1 O at 1.85 Å (N–H···O 177°)", "H3": "1 N at 1.01 Å, facing 1 O at 2.05 Å (N–H···O 149°)", "H4": "1 N at 1.04 Å, facing 1 N at 1.79 Å (N–H···N 171°)", "O": "1 C at 1.25 Å", "N1": "2 H at 1.01 and 1.02 Å (121° apart) and 1 C at 1.33 Å", "N2": "1 H at 1.04 Å and 2 C at 1.35 and 1.38 Å (C–N–C 123°)", "N3": "2 C at 1.34 and 1.36 Å (121° apart)", "F": "1 C at 1.35 Å"}, "lowest_mixture_of_other_formulas": [{"formula": "C3H3O3N3", "space_group": "C2/c", "share_of_atoms": 0.308, "formation_energy_eV_per_atom": -0.711, "structure_is_from": "the Materials Project"}, {"formula": "C", "share_of_atoms": 0.231}, {"formula": "NH4HF2", "space_group": "Pmna", "share_of_atoms": 0.205, "formation_energy_eV_per_atom": -1.183, "structure_is_from": "the Materials Project"}, {"formula": "NH4F", "space_group": "P-43m", "share_of_atoms": 0.154, "formation_energy_eV_per_atom": -0.962, "structure_is_from": "our own calculations"}, {"formula": "N2", "space_group": "P4_2/mnm", "share_of_atoms": 0.103, "formation_energy_eV_per_atom": -0.047, "structure_is_from": "the Materials Project"}], "energy_above_that_mixture_meV_per_atom": 187}, "measured": ["Measured at 150 K: a = 4.063 Å, b = 9.521 Å, c = 13.168 Å and β = 104.96° (Hulme and Tocher, Crystal Growth & Design, 2006; COD 4504658). The relaxed volume is 4.4% smaller. In the measured cell, the relaxed fractional coordinates put every atom but H within 0.06 Å of its measured place, and every H within 0.21 Å. A measured place of H is often rough, above all where it was found with X-rays, which hardly see H and put it too near the atom that it is bonded to.", "Measured: volume 9.46 Å³/atom (150 K, diffraction)."], "notes_on_the_results": {"notes": ["DFT reaches this structure both by itself and after a learned potential has taken the relaxation's first steps. No distortion of lower symmetry was looked for, except any that an order of spins or orbitals brings, so the crystal may be unstable against one.", "The strongest bonds, judged by their lengths, form separate C₄H₄ON₃F groups, and the shortest contact between those is H–N at 1.79 Å. Between atoms other than H it is F–F at 2.71 Å.", "The NH₄F in the mixture lies 11 meV per atom below a measured form, which is in space group P6_3mc (COD 2107259).", "The relaxed crystal is itself among the listed phases, and the Materials Project or the COD lists a sample in its space group.", "No moments survive from a start with parallel spins.", "The band gap is indirect, from the zone-boundary point k = (0.5, 0, 0) to Γ. The least direct gap lies at Γ. Here k is in the reciprocal axes of the conventional cell."]}, "run_times": {"relaxation_and_ground_state": ["The learned potential PET-MAD, first guess at the structure, which DFT may not use (52 atoms): 26 s on 4 vCPUs (Intel Xeon).", "r²SCAN+rVV10 single point, 2 runs (52 atoms, 20 k-points, spin-polarised): 10 s each on 16 vCPUs.", "r²SCAN+rVV10 relaxation, 5 runs (52 atoms): from 9 s (20 k-points, 2 steps) to 22 s (20 k-points, 13 steps) on 16 vCPUs (AMD EPYC), summing to 85 s.", "r²SCAN+rVV10 single point with band energies, 3 runs (52 atoms, 20 k-points): from 8 s (bands at 9 k-points) to 25 s (bands at 81 k-points) on 16 vCPUs (AMD EPYC), summing to 52 s.", "Together these used 44 vCPU-minutes."]}}